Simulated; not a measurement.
{"formula": "MnNiPdAl", "space_group": "F-43m", "property": "Bader charges", "method": {"name": "r²SCAN, with Bader's analysis of the density", "program": "our DFT code", "known_error": "In our tests on over 100 crystals, our DFT code's and VASP's mean charges of an element differed by 0.01 e in the median, and by about 0.3 e at most, in perchlorates, where our DFT code's match a calculation with all the electrons."}, "notes": ["A Bader charge is not an oxidation state: in a salt it's usually smaller, and in an alloy it also counts how the atoms share the space.", "Our own script averages the atoms' charges, and gives any maximum of the density on a bond between two like atoms of a non-metal or metalloid to those atoms.", "Electrons between the atoms, as in an electride, count as an atom's unless the density has a maximum there.", "The remaining notes are on the crystal's structure and ground state.", "r²SCAN can give a metal moments that are too large, or that the real one lacks, and can choose the wrong order."], "structure": {"cell": {"a": 5.977}, "sites": [["Mn", "4a", 0, 0, 0], ["Ni", "4c", 0.25, 0.25, 0.25], ["Pd", "4d", 0.75, 0.75, 0.75], ["Al", "4b", 0.5, 0.5, 0.5]], "relaxed_in": "r²SCAN", "starting_structure": "a calculated one from the Open Quantum Materials Database"}, "values": {"mean_charges_e": {"Mn": 0.74, "Ni": -0.82, "Pd": -1.61, "Al": 1.69}, "mean_basin_volumes_Å3": {"Mn": 10.8, "Ni": 15.1, "Pd": 20.4, "Al": 7.0}}, "ground_state": {"method": "r²SCAN", "program": "our DFT code", "energy_above_hull_meV_per_atom": 62, "magnetic_order": "ferromagnetic"}, "run_times": {"this_property": ["Our DFT code, r²SCAN single point with Bader charges (4 atoms, 16×16×16 k-mesh, spin-polarised): 57 s on 4 vCPUs (AMD EPYC)."]}}